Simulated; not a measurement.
{"property": "binding energies and charge levels of a defect pair", "host": "silicon", "formula": "Si", "space_group": "Fd-3m", "defect": "C on a site of Si next to Sb on a site of Si", "symbol": "C_Si–Sb_Si", "method": "The defects' values and the gaps are calculated by DFT, and not measured. The main ones are the hybrid HSE06's, with r²SCAN's beside them where those were obtained. The program is the DFT code, a plane-wave PAW code, at 420 eV, with one mean-value k-point in each supercell. In every functional the cell is held at r²SCAN's lattice, and the host's sites and the distances between them are r²SCAN's. At each charge r²SCAN relaxed many starts in the small cell (sites, bonds made or broken, spins and random moves), and the best of those in the main cell. HSE06 then relaxed the best few at the charges that might be stable, with further starts where a carrier might settle on one atom. In the main cell the lowest states' energies add r²SCAN's change from that k-point to a 2×2×2 mesh. Charged cells have Kumagai and Oba's correction (Phys. Rev. B 89, 195205), by our own code, with the static permittivity. Band edges are the perfect crystal's in the same functional, a hybrid's from a coarse mesh plus r²SCAN's change to a fine one, and they aren't shifted to the measured gap. As a check of the size, r²SCAN's lowest structures were relaxed again in the large cell. There is no spin–orbit coupling, dispersion term or vibrational energy. Each run's spin is collinear and fixed. Open shells with no net spin were tried only on dangling bonds in a covalent crystal, or where some moments had turned over by themselves. Holes on separate anions were mostly tried only with parallel spins, so their net spin is undecided.", "known_error": "Against 60 measured levels of pairs, most of them in Si and none a deep one in an oxide, this method's HSE06 missed by 0.09 eV on average and by at most 0.42, so close levels or spins may be in the wrong order, and 14 of the 60 came out metastable or at or beyond a band's edge. Against 18 measured binding energies HSE06 missed by 0.21 eV on average and by at most 0.74, nearly always binding too strongly. Other functionals' values weren't checked against measurements. Levels in wide-gap oxides and nitrides are probably less sure, since they move with the share of exact exchange. The large cell moved about 95% of r²SCAN's levels and bindings by 0.09 eV or less, though it tends to move a layered host's further. Searching 61 defects again, with three times the random moves, found a lower state in HSE06 for 5 of them, by 0.2 to 0.5 eV, and at 7 of 183 stable charges.", "definitions": "The two parts are nearest neighbours of their kinds of site, and an interstitial lies beside its partner or on an atom beside it. A binding energy is the separate parts' energy less the pair's, so it's positive where they attract. At a fixed charge the parts share it in the cheapest way that their counted states allow, which may leave a hole (h⁺) or an electron (e⁻) to the crystal. At a given Fermi level each has its own stable charge, and electrons come and go at that level. A neutral defect is the lowest of its neutral state and its charged ones with their carriers given to the crystal, at the band's edge or self-trapped. Each charge has the lowest sites, shape and spin that were found for it, so a level may join states on unlike sites. Levels are thermodynamic. Stable charges, structures and unlabelled values are HSE06's. A level at or just beyond an edge is of a localised state, and may lie inside the real gap, above all where HSE06's is too narrow. Another functional's values are for the same charges, from its own valence band, and may lie outside its own gap. They're left out where no such state was obtained in it, or its lowest isn't counted. A state isn't counted if a carrier has over 30% of its weight spread on the far half of the atoms, so shallow, hydrogen-like levels are missing, and such a donor or acceptor shows as charged across the gap. Nor is one in which the host breaks down at an extreme charge, by joining its anions with more holes than the parts bring or by further atoms leaving their sites, though most that have a milder charge's shape do count, as do most pairs with v_O at +2. Such states weren't searched in full. A state's energy is its cell's less the perfect cell's, with its electrons exchanged at the valence band's top and no reservoir for its atoms. Its nearest atoms are in Å from its middle. An atom's moment is the spin in its share of the cell, which can be a neighbour's dangling bond's. A small v is a vacancy.", "notes_with_values_in_HSE06_unless_they_name_another_method": [], "band_gap_eV": {"HSE06": 1.14, "r2SCAN": 0.77}, "binding_energies": {"at_fixed_charge": [{"reaction": "C_Si(0) + Sb_Si(+1) → C_Si–Sb_Si(+1)", "binding_eV": {"HSE06": -0.11, "r2SCAN": -0.08, "r2SCAN_in_the_large_cell": -0.11}}, {"reaction": "C_Si(0) + Sb_Si(+1) + e⁻ → C_Si–Sb_Si(0)", "binding_eV": {"HSE06": 0.02}}, {"reaction": "C_Si(0) + Sb_Si(+1) + 2 e⁻ → C_Si–Sb_Si(-1)", "binding_eV": {"HSE06": 0.05}}], "by_fermi_level_in_HSE06": [{"fermi_level": "the valence band's top", "reaction": "C_Si(0) + Sb_Si(+1) → C_Si–Sb_Si(+1)", "binding_eV": {"HSE06": -0.11}}, {"fermi_level": "mid-gap", "reaction": "C_Si(0) + Sb_Si(+1) → C_Si–Sb_Si(+1)", "binding_eV": {"HSE06": -0.11}}, {"fermi_level": "the conduction band's bottom", "reaction": "C_Si(0) + Sb_Si(+1) + 2 e⁻ → C_Si–Sb_Si(-1)", "binding_eV": {"HSE06": 0.05}}], "between_neutral_defects_in_HSE06": {"binding_eV": {"HSE06": 0.02}, "with_their_carriers_in_the_crystal": ["Sb_Si(+1)"]}, "further_apart_in_r2SCAN": {"charge": 1, "about": "Some pairings beyond nearest neighbours, on the nearest pair's kinds of site, each relaxed once at its spin, with no search. A negative energy means that it's bound more strongly.", "pairings": [{"sites_apart_Å": 3.85, "energy_above_the_nearest_pair_eV": {"r2SCAN": -0.17}}, {"sites_apart_Å": 4.52, "energy_above_the_nearest_pair_eV": {"r2SCAN": -0.09}}, {"sites_apart_Å": 5.45, "energy_above_the_nearest_pair_eV": {"r2SCAN": -0.12}}]}}, "stable_charges_in_HSE06": [1, 0, -1], "charge_transition_levels": [{"transition": "(+1/0)", "above_valence_band_eV": {"HSE06": 1.02, "r2SCAN": 0.67, "r2SCAN_in_the_large_cell": 0.66}, "below_conduction_band_in_HSE06_eV": 0.12}, {"transition": "(0/-1)", "above_valence_band_eV": {"HSE06": 1.11, "r2SCAN": 0.84, "r2SCAN_in_the_large_cell": 0.81}, "below_conduction_band_in_HSE06_eV": 0.03}], "parts_alone": {"C_Si": {"stable_charges_in_HSE06": [0], "charge_transition_levels": []}, "Sb_Si": {"stable_charges_in_HSE06": [1], "charge_transition_levels": []}}, "states": [{"method": "HSE06, with r²SCAN's change to the finer mesh in its energy", "charge": 1, "stable_for_fermi_levels_eV": [0.0, 1.02], "net_spin_μB": 0, "structure": "One Sb lies on a 4-fold site of Si, with 1 C at 2.26 Å and 3 Si at 2.60 Å. One C lies on a 4-fold site of Si, with 3 Si at 2.00 Å and 1 Sb at 2.26 Å. Those two atoms are 2.26 Å apart.", "energy_eV": {"HSE06": -5465.343}, "of_which_Kumagai_Oba_correction_eV": 0.127, "nearest_atoms": ["Sb -0.65 0.65 -0.65", "C 0.65 -0.65 0.65", "Si 1.76 0.59 1.76", "Si -0.59 -1.76 1.76", "Si 1.76 -1.77 -0.59", "Si -2.23 2.23 0.68", "Si -2.23 -0.68 -2.23", "Si 0.68 2.23 -2.23"]}, {"method": "HSE06, with r²SCAN's change to the finer mesh in its energy", "charge": 0, "stable_for_fermi_levels_eV": [1.02, 1.11], "net_spin_μB": 1, "structure": "One C lies 0.45 Å from a 4-fold site of Si, with 3 Si at 1.93 to 1.94 Å. One Sb lies on a 4-fold site of Si, with 3 Si at 2.57 to 2.58 Å and 1 C at 2.58 Å. Those two atoms are 2.58 Å apart. Its largest moments, in μB, are 0.33 on C and 0.15 on Sb.", "energy_eV": {"HSE06": -5464.323}, "of_which_Kumagai_Oba_correction_eV": 0, "nearest_atoms": ["C 0.76 -0.74 0.74", "Sb -0.76 0.74 -0.74", "Si 1.74 -1.73 -0.60", "Si 1.74 0.60 1.73", "Si -0.59 -1.72 1.72", "Si -2.32 -0.54 -2.33", "Si -2.32 2.33 0.54", "Si 0.55 2.31 -2.31"]}, {"method": "HSE06, with r²SCAN's change to the finer mesh in its energy", "charge": -1, "stable_for_fermi_levels_eV": [1.11, 1.14], "net_spin_μB": 0, "structure": "One C lies 0.77 Å from a 4-fold site of Si, with 3 Si at 1.86 to 1.88 Å. One Sb lies on a 4-fold site of Si, with 3 Si at 2.55 to 2.56 Å and 1 C at 2.96 Å. Those two atoms are 2.96 Å apart.", "energy_eV": {"HSE06": -5463.212}, "of_which_Kumagai_Oba_correction_eV": 0.076, "nearest_atoms": ["C 0.88 -0.84 0.84", "Sb -0.88 0.84 -0.84", "Si 1.69 0.62 1.67", "Si 1.69 -1.67 -0.62", "Si -0.60 -1.66 1.66", "Si -2.42 -0.42 -2.43", "Si -2.42 2.43 0.42", "Si 0.43 2.40 -2.40", "Si 3.16 -0.43 3.15", "Si 3.16 -3.15 0.43", "Si 0.45 -3.14 3.14"]}], "search": {"charges_tried": [-3, -2, -1, 0, 1, 2, 3], "r2SCAN_relaxations_in_the_small_cell": 311, "r2SCAN_relaxations_in_the_main_cell": 20, "HSE06_relaxations": 5}, "host_crystal": {"lattice": "relaxed in r²SCAN", "primitive_cell_Å": ["0.0000 2.7221 -2.7221", "-2.7221 -2.7221 0.0000", "0.0000 2.7221 2.7221"], "atoms_Å": ["Si -2.0415 0.6805 -2.0416", "Si -0.6805 2.0416 2.0416"], "static_permittivity_in_r2SCAN_xx_yy_zz": [11.7, 11.7, 11.7], "supercells": {"small": {"atoms": 64, "nearest_image_Å": 10.9}, "main": {"atoms": 216, "nearest_image_Å": 16.3, "matrix": [[-3, -6, -3], [-3, 0, 3], [-3, 0, -3]], "k_point": [0.23, -0.23, -0.25]}, "large": {"atoms": 512, "nearest_image_Å": 21.8}}}, "run_times": ["search of many r²SCAN relaxations, four at a time, in the small cell, 10 runs (64 atoms): 256 to 1,149 s each on 16 vCPUs (AMD EPYC, Intel Xeon).", "r²SCAN relaxation, in the main cell, 24 runs: 70 to 359 s each on 8 vCPUs (AMD EPYC).", "HSE06 band edges, in the primitive cell (2 atoms): 7 s on 32 vCPUs (AMD EPYC).", "r²SCAN band edges, in the primitive cell, 2 runs (2 atoms): 6 to 14 s each on 32 vCPUs (AMD EPYC).", "HSE06 relaxation, in the main cell, 6 runs: 7 to 17 s each on one H100.", "r²SCAN single point, in the main cell on 2×2×2 k-points, 11 runs: 74 to 302 s each on 16 vCPUs (AMD EPYC).", "r²SCAN single point, in the main cell, 3 runs: 59 to 148 s each on 8 vCPUs (AMD EPYC).", "r²SCAN relaxation, in the large cell: 113 s on 32 vCPUs (AMD EPYC).", "r²SCAN relaxation, in the large cell, 3 runs: 10 to 20 s each on one H100."]}